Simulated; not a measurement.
{"formula": "BaCaCuGe3", "space_group": "Fmmm", "property": "optical response and colour of a metal", "method": {"name": "r²SCAN", "program": "dft", "known_error": "In our tests on 21 metals, its reflectance near 633 nm missed the measured one by 4 percentage points in the median, but by 19 to 28 in copper, TiN and AuAl₂, and in an earlier test by 38 in VN."}, "notes": ["The spectrum is that of independent particles, without local fields or spin–orbit coupling. The free electrons' damping isn't calculated, but taken as 0.1 eV. The transitions between bands are smeared by 0.1 eV, and their lifetimes, which would smooth peaks and dips, are left out.", "A reflectance is a flat surface's at normal incidence, and the colour is that of its mirror reflection in daylight. They and ε are means over polarisations. The film is free-standing and has that mean ε, and the sunlight is AM1.5G. The sphere is far smaller than the wavelength, and a value for a range is a mean over photon energy. The dip is the lowest clear local minimum from 390 to 750 nm, and its place is only rough.", "The lowest plasmon is taken as the first energy at which ε₁ rises through zero with an ε₂ under 2, or under 5 if that zero is sharp. The strongest peak of energy loss can lie far higher. Over 8 eV ε₁ often grazes zero, so the plasmon can be many eV wide, and another zero could have counted. Its energy hasn't been tested against measurement."], "structure": {"cell": {"a": 8.405, "b": 9.382, "c": 14.767}, "sites": [["Ba", "8f", 0.25, 0.25, 0.25], ["Ca", "8h", 0, 0.2388, 0], ["Cu", "8i", 0, 0, 0.3338], ["Ge", "8i", 0, 0, 0.1642], ["Ge", "16n", 0.2389, 0, 0.4179]], "relaxed_in": "r²SCAN", "starting_structure": "a calculated one from the Open Quantum Materials Database"}, "values": {"unscreened_plasma_energy_of_free_electrons_eV": 1.57, "least_unscreened_plasma_energy_over_polarisations_eV": 1.02, "polarisation_of_plasmon_and_onset": "along a", "lowest_plasmon_eV": 12.05, "interband_onset_eV": null, "reflectance_percent": {"450 nm": 41, "550 nm": 46, "633 nm": 45, "650 nm": 45}, "permittivity_at_633_nm": {"ε1": 8.5, "ε2": 19}, "dip_in_reflectance": {"wavelength_nm": 410, "reflectance_percent": 39}, "interband_ε2": {"0.5 eV": 9.5, "0.75 eV": 12, "1 eV": 20, "1.25 eV": 14, "1.5 eV": 14, "2 eV": 19, "3 eV": 11, "5 eV": 7.2}, "colour_CIELAB": {"L*": 73, "a*": -3, "b*": 4, "C*": 5}, "sunlight_absorbed_by_an_opaque_piece_percent": 56, "daylight_through_a_10_nm_film_percent": 26, "width_of_hyperbolic_range_eV": 0.0, "absorption_of_a_small_sphere_in_water_um2_per_um3": {"400 to 700 nm": 13, "700 to 1350 nm": 4.6}, "mean_interband_ε2_from_800_to_2500_nm": 14}, "ground_state": {"method": "r²SCAN", "program": "dft", "energy_above_hull_meV_per_atom": 43, "magnetic_order": "none"}, "notes_on_the_results": {"notes": ["The free electrons' plasma energy is 1.57 eV (2.3 along a, 1.1 along b and 1.0 along c). The plasmon is given for light polarised along a, where the crystal conducts best. That polarisation's ε₁ first rises through zero at 0.49 eV, but with an ε₂ of 17 that is too damped to count as a plasmon. The lowest zero that is sharp, or has little loss, is the plasmon at 12.05 eV.", "Up to 8 eV, the mean ε₂ of the transitions between bands has local peaks of 20 at 1.0 eV, 19 at 1.9 eV and 13 at 3.4 eV. For light polarised along a, the ε₂ of the transitions between bands is already over 1 at 0.3 eV, the lowest energy that is looked at, so no onset is given. A clear window, in which it stays under 1 just above the plasmon, is looked for only where the plasmon lies under 5 eV.", "At 633 nm, by axis, ε is 7.5 + 26i along a, 6.5 + 6.0i along b and 11 + 25i along c. Depending on the polarisation, it reflects 55% along a, 28% along b and 53% along c, a contrast of 27 points.", "The absorption of a small sphere of it in water has no strong, clear peak between 0.5 and 5 eV, but rises to 65 μm² per μm³ by 5 eV. The sphere's plasmon needs ε₁ near −3.5 and a small ε₂.", "From 3.33 eV to 6.53 eV, ε₁ is negative for one polarisation and positive for another, and that is the widest of several such stretches. But to count as hyperbolic it has to be larger in size than ε₂ in both, and no such range is 0.05 eV wide. Within that stretch it comes nearest at 3.96 eV, where ε is −3.0 + 10i along a, 3.7 + 10i along b and −3.9 + 11i along c."]}, "run_times": {"this_property": ["r²SCAN single point with independent-particle optics (12 atoms, 200 k-points, 100-point k-mesh for the optics, 183 bands, k·p interpolation between the k-points): 4.4 min on 4 vCPUs (Intel Xeon)."]}}